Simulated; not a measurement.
{"formula": "LiClO4·3H2O", "space_group": "P6_3mc", "property": "lattice thermal conductivity", "of": {"temperature_K": 600}, "method": {"name": "the phonons' Boltzmann equation with three-phonon, four-phonon and isotope scattering, and wave-like tunnelling between branches, on forces from r²SCAN+rVV10", "program": "The DFT code, phono3py 4.13 and FourPhonon 1.3, with our own scripts for the force constants", "known_error": "In our tests near 300 K, some in PBEsol, crystals that were too anharmonic for this method or had imaginary modes came out at 0.3 to 4 times the measured value."}, "notes": ["An element's sites are numbered in the order in which the structure lists them.", "Wavevectors q are in the reciprocal axes of the conventional cell.", "The remaining notes are on the crystal's structure and ground state.", "The gap in r²SCAN+rVV10 is typically 20 to 30% too narrow, by our tests."], "caution": "Some of these results are doubtful; see the notes after them.", "values": {"conductivity_W_per_m_K": null}, "structure": {"cell": {"a": 7.566, "c": 5.254}, "sites": [["Li", "2a", 0, 0, 0], ["H", "12d", 0.0653, 0.3345, 0.2561], ["Cl", "2b", "1/3", "2/3", 0.7268], ["O", "2b", "1/3", "2/3", 0.4525], ["O", "6c", 0.1227, 0.8773, 0.2499], ["O", "6c", 0.4375, 0.5625, 0.8218]], "relaxed_in": "r²SCAN+rVV10", "starting_structure": "a measured one from the Crystallography Open Database"}, "ground_state": {"method": "r²SCAN+rVV10", "program": "dft", "energy_above_hull_meV_per_atom": 9, "magnetic_order": "none"}, "notes_on_the_results": {"notes": ["The conductivity isn't settled, since at 600 K the calculated widths of its phonons are on average 76.7% of their frequencies, counting none as over 100%, and we trust this perturbation theory only up to 8%. Without four-phonon scattering, whose calculated rates are unsure once they are so high, the mean width would be 9.4%. The fitted force constants give no imaginary phonon.", "Much of the heat would pass by tunnelling between modes, which this method overestimates in a crystal of weakly bound layers, chains or molecules. The solution itself came to 3.32 W/(m K), as a mean over directions. That and the figures below may be far off, and count as no values. In our tests, crystals that were too anharmonic mostly came out at 0.4 to 0.9 times their measured conductivities, but CuI at 4 times. The force constants were fitted to the forces in 48 randomly displaced supercells, with Born charges found by perturbation theory with r²SCAN.", "By direction, the solution came to 4.40 W/(m K) in the plane of a and b, and 1.16 along c. The lowest isn't settled, since much of it is tunnelling between modes, which this method overestimates across weakly bound layers or chains. The middle principal value, 4.40, may be too high, since 97% of it is tunnelling between modes, which this method overestimates across weakly bound chains or molecules.", "The heat capacity is 3.51 MJ/(m³ K). In displacements as large as classical thermal motion's, the cubic forces are 24% of the harmonic ones. The strongest bonds set that figure, which says little of a loosely held atom. Over all the modes, most of which carry little heat, the phonons' widths are on average 76.7% of their frequencies, and would be 9.4% without four-phonon scattering. Four-phonon collisions make 67% of the scattering of those that carry the heat.", "Half of the heat is carried by phonons below 56 cm⁻¹, and nine tenths below 192, in a spectrum that reaches 3749 and whose widest gap runs from 1691 to 3653. Half is carried by free paths of over 1.2 nm, in modes that hold 0.72% of the heat capacity. Half is carried by phonons that are faster than 2.4 km/s, and half by those that live longer than 0.41 ps. These medians follow whichever modes still carry the heat, so more scattering can raise them.", "By frequency, in steps of 25 cm⁻¹ from zero, the shares of the heat are 11, 24, 30, 6, 9, 5, 3, 6, 1 and 1%, with 5% above 250. By branch, counted from the lowest at each wavevector, the first 6 carry 23, 19, 23, 2, 1 and 1%, and the other 84 together 30%.", "These are the 8 modes with the largest shares of the heat on this mesh of 175 wavevectors, each with its number of equivalent wavevectors, its frequency, speed and lifetime, and their joint share: branch 3 at q = (1/5, 0, 0), ×6, 53 cm⁻¹, 3.9 km/s, 0.84 ps, 8.4%; branch 1 at q = (1/5, 0, 1/7), ×12, 35 cm⁻¹, 2.5 km/s, 1.1 ps, 7.4%; branch 3 at q = (1/5, 0, 1/7), ×12, 60 cm⁻¹, 4.0 km/s, 0.41 ps, 7.3%; branch 1 at q = (1/5, 0, 0), ×6, 23 cm⁻¹, 2.2 km/s, 2.1 ps, 6.9%; branch 2 at q = (1/5, 0, 0), ×6, 30 cm⁻¹, 2.8 km/s, 0.90 ps, 4.4%; branch 2 at q = (1/5, 0, 1/7), ×12, 35 cm⁻¹, 2.1 km/s, 0.72 ps, 3.6%; branch 3 at q = (0, 0, 1/7), ×2, 35 cm⁻¹, 3.1 km/s, 1.2 ps, 2.4%; branch 13 at q = (1/5, 0, 2/7), ×12, 121 cm⁻¹, 3.7 km/s, 0.22 ps, 2.3%. The modes nearest Γ also stand for the longer waves that the mesh misses, so their shares, and those of the lowest frequencies, depend on the mesh. The four-phonon rates are sampled at random, so the lifetime and share of a mode that is scattered mostly that way can be far off.", "It would be 19% higher without four-phonon scattering, the same with one isotope of each element, and the same by relaxation times, which treat every collision as resisting the flow. Tunnelling between modes gives 95% of it, or 3.2 W/(m K), which is left out of the shares of the heat above. In grains of 100 nm, whose walls scatter every phonon, it is 3.32 W/(m K), or 100% as much. That includes 3.2 W/(m K) of tunnelling, which was calculated again with the walls' scattering added to the modes' widths. Of the heat in those grains, tunnelling aside, half is carried below 59 cm⁻¹ and nine tenths below 192, and the lowest three branches carry 65%. Tunnelling isn't calculated again for the mean values without four-phonon scattering and with one isotope of each element, but is held at 3.2 W/(m K).", "By the fitted force constants, the lowest optical mode at Γ is 74 cm⁻¹, moving the atoms mostly along c, with 75% of its kinetic energy on O (51% on O2 and 18% on O3) and 14% on Cl; and the lowest mode of the waves that double the cell, at M, is 53 cm⁻¹, moving the atoms mostly along c, with 78% of its kinetic energy on O (69% on O2) and 11% on Li. A mode can be low because its atoms are heavy, so these shares needn't show which atom is held most loosely.", "At 600 K its phonons are strongly damped. Heat then also shifts their frequencies, which is left out, and can change the value by a third or more. The widths and the four-phonon share may be too high, and the conductivity too low, since the crystal has stiff bonds, with phonons up to 3749 cm⁻¹, and where such bonds swing, as in a molecular ion, this method can overstate four-phonon scattering. Hydrogen's zero-point motion is large, and its effect on the force constants is left out. In our test, r²SCAN gave LiH 1.5 times its measured conductivity, and NaH 3 times a pressed pellet's.", "A separate calculation of its harmonic spectrum, by frozen waves, found no imaginary mode at its own wavevectors.", "The remaining notes are on the crystal's structure and ground state.", "Its volume ends 7% smaller than in the measured structure from which it began. The calculation leaves out thermal and zero-point expansion."]}, "run_times": {"this_property": ["Drawing of randomly displaced supercells: 3 s on 4 vCPUs (AMD EPYC).", "r²SCAN+rVV10 single point, 52 runs: from 5 s (90 atoms, 4 k-points) to 22 s (150 atoms, 2×2×2 k-mesh) on 16 vCPUs, summing to 8.2 min.", "r²SCAN DFPT permittivity and Born charges with their ground state (30 atoms, 45 k-points, further k-points of its own for the field's response): 9 s on 16 vCPUs (AMD EPYC).", "phono3py and FourPhonon, phonon Boltzmann transport with three-phonon scattering and randomly sampled four-phonon processes, after a fit of force constants to given forces (30 atoms, 175 three-phonon q-points): 3.7 min on 16 vCPUs (AMD EPYC).", "Together these used 3.2 vCPU-hours."]}}